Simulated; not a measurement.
{"formula": "RaThAs2", "space_group": "R-3m", "property": "refractive index and optical absorption", "method": {"name": "r²SCAN+rVV10 by independent particles, moved to HSE06's gap, without excitons, local fields, phonons or spin–orbit coupling", "program": "dft", "known_error": "In our tests on 54 crystals with direct gaps over 1.2 eV, it missed the refractive index measured below the gap by 3% on average, while Abbe numbers were about a quarter too high, and absorption near the edge was often only half the measured."}, "notes": ["Coordinates of k are in the reciprocal axes of the conventional cell.", "The remaining notes are on the crystal's structure and ground state.", "Nearly all the compounds of Ra from which the hull is built are copies of like elements' compounds, so a missing competing phase is likelier than usual.", "With spin–orbit coupling a gap in r²SCAN+rVV10 is usually too narrow, so it needn't be nearer the real one than the gap without."], "caution": "Some of these results are doubtful; see the notes after them.", "values": {"refractive_index_at_long_wavelengths": 3.4, "electronic_permittivity": 11.6, "refractive_index_at_589_nm": 3.36, "refractive_index_at_589_nm_by_polarisation": {"across c": 3.45, "along c": 3.18}, "birefringence_at_long_wavelengths": 0.121, "birefringence_at_589_nm": 0.273, "abbe_number": null, "onset_of_direct_absorption_at_1_per_μm_eV": 0.97, "onset_above_band_gap_eV": 0.26, "onset_of_direct_absorption_at_10_per_μm_eV": 1.21, "direct_absorption_at_589_nm_per_μm": 20, "efficiency_of_an_ideal_solar_cell_0.5_μm_thick_by_direct_absorption_percent": 19.8}, "structure": {"cell": {"a": 4.448, "c": 23.076}, "sites": [["Ra", "3a", 0, 0, 0], ["Th", "3b", 0, 0, 0.5], ["As", "6c", 0, 0, 0.2353]], "relaxed_in": "r²SCAN+rVV10", "starting_structure": "a guess, made by putting other elements into another crystal's structure, with its cell estimated from like compounds, by learned potentials and a fit to DFT's volumes"}, "ground_state": {"method": "r²SCAN+rVV10", "program": "dft", "energy_above_hull_meV_per_atom": 0, "magnetic_order": "none"}, "notes_on_the_results": {"notes": ["Every transition is moved up by 0.21 eV, which makes the least direct gap 0.97 eV, as in HSE06. The band gap in HSE06 is 0.72 eV, and without phonons nothing is absorbed between the two.", "The transition across r²SCAN+rVV10's least direct gap, at the zone-boundary point k = (0, 0.5, 1), is allowed: its Kane energy 2|p|²/m is 2.00 eV, as a mean over polarisations (1.8 across c and 2.3 along c). That is summed over the 2 transitions within about 0.03 eV of the lowest.", "Up to 8 eV, the mean ε₂, smoothed by 0.1 eV, has peaks of 8.0 at 2.4 eV, 9.9 at 3.5 eV and 10 at 5.9 eV.", "Light of 589 nm lies above the direct gap, so the index there is the real part of a complex one, which we haven't tested and which can change fast with the wavelength. The mean index doesn't rise from 656 nm to 486, where it is 3.35 and 3.10, so it has no Abbe number.", "Sunlight (AM1.5G) offers 59.8 mA/cm² above the band gap of 0.72 eV, of which a film 500 nm thick on a mirror, with no reflection at its front, absorbs 49.5 by direct transitions. With only the radiative loss of a perfect absorber with that gap, a film's efficiency would be 19.8%.", "Spin–orbit coupling, which is left out, narrows the least direct gap by 0.27 eV, and may move the onsets by as much. A solar cell's efficiency could be far from this one.", "The onsets share the error of HSE06's gap. In our tests on 27 semiconductors to which it gave under 1 eV, HSE06 missed the measured gap by 0.2 eV on average.", "The remaining notes are on the crystal's structure and ground state.", "At its size, the gap in r²SCAN+rVV10 is typically 20 to 40% too narrow, by our tests, and can be under half the real one."]}, "run_times": {"this_property": ["HSE06 single point with band energies (4 atoms, 108 k-points, bands at 2 k-points): 18 s on 16 vCPUs (Intel Xeon).", "r²SCAN+rVV10 single point with independent-particle optics, 2 runs (4 atoms, 256 k-points): 21 s (1 k-point for the optics, 25 empty bands) and 7.3 min (41 empty bands, k·p interpolation between the k-points) on 4 vCPUs (Intel Xeon).", "Together these used 35 vCPU-minutes."]}}